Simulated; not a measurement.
{"formula": "Mg2NiIr5B2", "space_group": "P4/mbm", "property": "altermagnetism and spin splitting", "method": {"name": "r²SCAN", "program": "dft", "known_error": "Its classing of a given order agreed with a second analysis for all 137 antiferromagnets in our tests, so it is as sure as the calculated order and structure."}, "notes": ["The values leave out spin–orbit coupling.", "The remaining notes are on the crystal's structure and ground state.", "r²SCAN can give a metal moments that are too large, or that the real one lacks, and can choose the wrong order."], "caution": "The crystal's structure or ground state is in some doubt; see the notes after the results.", "structure": {"cell": {"a": 9.326, "c": 2.904}, "sites": [["Mg", "4g", 0.1765, 0.6765, 0], ["Ni", "2a", 0, 0, 0], ["Ir", "2c", 0, 0.5, 0.5], ["Ir", "8j", 0.071, 0.2128, 0.5], ["B", "4g", 0.3729, 0.8729, 0]], "relaxed_in": "r²SCAN", "starting_structure": "a calculated one from the Materials Project"}, "values": {"is_altermagnet": false, "largest_spin_moment_within_a_sphere_μB": 0.83, "best_other_order_less_best_altermagnet_meV_per_magnetic_atom": -11}, "ground_state": {"method": "r²SCAN", "program": "dft", "energy_above_hull_meV_per_atom": 0, "magnetic_order": "antiferromagnetic", "kind_of_order_is_decided_in_this_method": false}, "notes_on_the_results": {"notes": ["In the calculated order, spins are parallel out to 5.81 Å, and opposed in half of the Ni–Ni pairs at 6.59 Å and in half at 7.21 Å. The real crystal's pattern can be another.", "It isn't an altermagnet, since a translation takes one spin's atoms to the other's, which makes the two spins' bands the same at every k-point. Of the orders that were searched, the best altermagnet lies 11 meV per Ni higher. That compares the best order of each sort on the structure and k-points of the search's rougher runs, and so leaves out what each gains by relaxing.", "The remaining notes are on the crystal's structure and ground state.", "The magnetic order is undecided, since the lowest states are too close to rank with confidence."]}}